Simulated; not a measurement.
{"series": "RhCl(CO)2* + O* → RhCl(CO)* + CO2* on Rh(111)", "what_changes": "the layer that covers the face", "about": "These values are gathered from the members' own records, and the series may have further members that aren't given here. A pair of members is compared in the methods that have both. The methods disagree on it if two put it in opposite orders, each by more than any stated margin, and it's otherwise too close to tell if one is within that margin. Signs are counted likewise. A percentage is null where the mean size is within the margin. Agreement between methods doesn't show that they're right.", "quantities": [{"quantity": "the top above the reactants, in eV", "methods_and_checks": ["Plane-wave PAW DFT. rev-vdW-DF2 made the structures and vibrations, from starts that learned potentials proposed, and r²SCAN+rVV10, optB88-vdW and RPBE are single points on those structures. optB88-vdW is close kin to rev-vdW-DF2, so their agreement shows little. RPBE has no dispersion, so it binds large fragments too weakly, to the slab and to each other. A star marks what is adsorbed. Energies are electronic, with no zero-point energy unless they say so. PET-MAD ran with D3 dispersion. A covered cell keeps its whole layer, and no barrier to getting through that is counted. Against 15 barriers of small molecules on Ru, Rh, Ir and NiAl, derived from measurements (three are those of functionals that match molecular beams, one of them RPBE), the mean absolute error was 0.41 eV (46% of the mean size) in rev-vdW-DF2, 0.50 (55%) in r²SCAN+rVV10, 0.35 (39%) in optB88-vdW and 0.16 (18%) in RPBE. On average rev-vdW-DF2 put the 7 from the gas 0.56 eV (77%) too low, the 5 splittings on the surface 0.29 eV (31%) too low and the 3 recombinations 0.28 eV (22%) too high. In rev-vdW-DF2, 29 differences between them of over 0.2 eV (0.87 on average) were 58% off, and 86% had the right sign. So rev-vdW-DF2 missed our pass mark (0.2 eV and 25%, with differences under 50% off and 85% right in sign). RPBE met it. Trends between faces are barely tested. No measured case had a halogen, a precursor or a large ligand, or was on Mo or a silicide. That check is of clean faces. Among spectators only two values were checked, water's binding among O on Ru and CO's barrier to burning among O on Rh (with 0.44 of a layer, against the measured 0.5), and the mean absolute error was 0.18 eV (20% of the mean size) in rev-vdW-DF2, 0.33 (37%) in r²SCAN+rVV10, 0.18 (21%) in optB88-vdW and 0.27 (30%) in RPBE. These are too few for a pass."], "members": [{"member": "none", "r²SCAN+rVV10": 1.86, "optB88-vdW": 1.6, "RPBE": 1.54}, {"member": "O*, 6 in the cell, or 6.0 a nm²", "note": "Its own record lists doubts. ", "rev-vdW-DF2": 1.29, "r²SCAN+rVV10": 1.36, "optB88-vdW": 1.37, "RPBE": 1.5}]}]}